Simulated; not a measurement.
{"material": "NbCrN on Si(001)", "family": "metallic compounds on silicon and germanium", "design": {"semiconductor": "Si", "face": "(001)", "contact": "NbCrN"}, "name": "NbCrN on Si(001)", "semiconductor": "Si", "semiconductor_face": "(001)", "contact": "NbCrN", "contact_structure": "relaxed from COD 1528599", "contact_space_group": "P4/nmm", "spin": "none, so any magnetic order is left out", "terminating_element": null, "segregated_element": null, "method": "Periodic cells of alternating semiconductor and contact, each with two interfaces and its own orientation of the contact, which takes the strain. The learned potential PET-MAD chose each cell's endings and arrangement. Our DFT code then relaxed all but the semiconductor's middle in r²SCAN (PAW, 480 eV). A barrier joins r²SCAN's Fermi level to the bulk's HSE06 band edges through the electrostatic potential in that middle, with spin–orbit coupling in the valence edge. It and the interface energy are means of the cell's two interfaces. The interface energy is against the bulk semiconductor and the strained contact, whose strain energy is the learned potential's, at the chemical potentials given, which are in the middle of any range that is left free, and against the pure element for any added atoms. That with no reservoir has each cell at the potentials that favour it least, of those that the two crystals allow. A relaxation has settled once its forces are under 0.12 eV/Å and the next step promises under 0.03 eV, or once they are under 0.35 eV/Å and two steps have gained under 0.03 eV.", "check_against_measurements": {"summary": "This method failed its comparison with measurements on such contacts. Against published barriers of 12 compound contacts on Si and Ge, half of them sputtered nitrides and most with one reading, it was 0.30 eV off (root mean square). The difference between two contacts was 0.36 eV off, which is worse than the 0.26 eV of predicting none, and had the right sign in only 7 of 18 pairs that differ by 0.2 eV or more. Three of the nitrides, including the worst miss, had an amorphous layer at the interface, which the calculation lacks, but it fails without them too. SiGe and interface energies are unchecked. So these values are this method's, and aren't known to be a real contact's.", "properties": {}}, "notes": ["every interface is clean and at 0 K; the search lets the outer 3 to 4 Å of each crystal mix, which for a reactive metal can take up most or all of the contact, as that may be only 11 Å thick", "the search is short and can miss the lowest arrangement, and the barriers have no image lowering or band bending", "the k-mesh is shifted to leave out the zone's centre, so states at a band's very edge aren't sampled; a negative barrier means that the Fermi level lies in the band, and its size is rough", "VASP supplied the band edges' small steps from the k-mesh to the true extrema, and the spin–orbit shift"], "caution": "Some of these results are doubtful; see the notes after them.", "electron_barrier_eV": 0.58, "hole_barrier_eV": 0.53, "hse06_band_gap_eV": 1.12, "interface_energy_J_per_m2": 0.84, "interface_energy_with_no_reservoir_J_per_m2": 1.75, "values_are": "means over the cells", "cells_without_a_result": 0, "barrier_standard_error_eV": 0.1, "barrier_standard_error_is": "from the 0.14 eV by which such a contact's cells usually scatter", "chemical_potentials_against_the_elements_eV": {"Si": 0.0, "Nb": -0.89, "Cr": -0.89, "N": -0.89}, "cells": [{"contact_face": "(001)", "contact_strains_percent": [0.3, 0.3], "area_angstrom2": 118.4, "formula": "Cr31N53Nb53Si160", "electron_barrier_eV": 0.58, "hole_barrier_eV": 0.53, "interface_energy_J_per_m2": 0.75, "rough_electron_barriers_at_the_semiconductors_upper_and_lower_faces_from_the_field_in_its_middle_eV": [0.51, 0.66], "k_mesh": [4, 4, 1], "largest_force_eV_per_angstrom": 0.092, "relaxation_settled": true, "thickest_mixed_layer_angstrom": 0.1, "contact_atoms": 137, "contact_atoms_over_3.6_angstrom_from_the_semiconductors": 80, "structure_from_the_learned_potential": {"lattice_angstrom": [[7.693, 7.693, 0.0], [-7.693, 7.693, 0.0], [-2.155, -4.732, 40.3]], "species": ["N", "N", "N", "N", "N", "N", "N", "N", "N", "N", "N", "N", "N", "Nb", "Nb", "Nb", "Nb", "Nb", "Nb", "Nb", "Nb", "Nb", "Nb", "Nb", "Nb", "Nb", "Cr", "Cr", "Cr", "Cr", "Si", "Cr", "Si", "Si", "Si", "Si", "Si", "Si", "Si", "Si", "Si", "Si", "Si", "Si", "Si", "Si", "Si", "Si", "Si", "Si", "Si", "Si", "Si", "Si", "Si", "Si", "Si", "Si", "Si", "Si", "Si", "Si", "Si", "Si", "Si", "Si", "Si", "Si", "Si", "Si", "Si", "Si", "Si", "Si", "Si", "Si", "Si", "Si", "Si", "Si", "Si", "Si", "Si", "Si", "Si", "Si", "Si", "Si", "Si", "Si", "Si", "Si", "Si", "Si", "Si", "Si", "Si", "Si", "Si", "Si", "Si", "Si", "Si", "Si", "Si", "Si", "Si", "Si", "Si", "Si", "Si", "Si", "Si", "Si", "Si", "Si", "Si", "Si", "Si", "Si", "Si", "Si", "Si", "Si", "Si", "Si", "Si", "Si", "Si", "Si", "Si", "Si", "Si", "Si", "Si", "Si", "Si", "Si", "Si", "Si", "Si", "Si", "Si", "Si", "Si", "Si", "Si", "Si", "Si", "Si", "Si", "Si", "Si", "Si", "Si", "Si", "Si", "Si", "Si", "Si", "Si", "Si", "Si", "Si", "Si", "Si", "Si", "Si", "Si", "Si", "Si", "Si", "Si", "Si", "Si", "Si", "Si", "Si", "Si", "Si", "Si", "Si", "Si", "Si", "Si", "Si", "Si", "Si", "Si", "Si", "Nb", "Si", "N", "Nb", "Nb", "Nb", "Nb", "Nb", "Nb", "Nb", "Nb", "Nb", "Nb", "Nb", "N", "Nb", "Nb", "N", "N", "N", "N", "N", "N", "N", "N", "N", "N", "N", "N", "N", "N", "N", "N", "N", "N", "N", "N", "N", "N", "N", "N", "N", "Nb", "Nb", "Nb", "Nb", "Nb", "Nb", "Nb", "Nb", "Nb", "Nb", "Nb", "Nb", "Nb", "Cr", "Cr", "Cr", "Cr", "Cr", "Cr", "Cr", "Cr", "Cr", "Cr", "Cr", "Cr", "Cr", "Cr", "Cr", "Cr", "Cr", "Cr", "Cr", "Cr", "Cr", "Cr", "Cr", "Cr", "Cr", "Cr", "Nb", "Nb", "Nb", "Nb", "Nb", "Nb", "Nb", "Nb", "Nb", "Nb", "Nb", "Nb", "Nb", "N", "N", "N", "N", "N", "N", "N", "N", "N", "N", "N", "N", "N"], "cartesian_positions_angstrom": [[-5.422, 9.494, -15.363], [-2.484, 10.056, -15.466], [-1.301, 4.148, -15.456], [1.06, 7.73, -15.481], [-0.722, 1.256, -15.41], [4.068, 8.416, -15.384], [-4.808, 6.506, -15.372], [3.479, 11.165, -15.289], [0.495, 10.678, -15.312], [-1.904, 7.107, -15.301], [1.689, 4.759, -15.347], [4.631, 5.418, -15.369], [-0.1, 13.645, -15.234], [2.835, 6.586, -15.177], [5.801, 7.223, -15.146], [0.402, 3.009, -15.142], [-3.064, 5.28, -15.118], [-0.682, 8.874, -15.128], [-6.575, 7.696, -15.054], [1.674, 12.43, -14.993], [-1.334, 11.89, -15.049], [-0.09, 5.94, -15.009], [3.528, 3.587, -15.102], [-3.637, 8.304, -14.815], [2.251, 9.456, -14.821], [5.315, 10.115, -14.533], [0.142, 10.662, -13.34], [-1.789, 7.015, -13.314], [1.781, 4.594, -13.348], [4.513, 5.612, -13.369], [2.155, 2.118, -13.392], [-0.028, 13.67, -13.124], [-2.004, 9.364, -12.811], [-2.286, 4.63, -12.695], [2.252, 7.013, -12.749], [5.755, 7.773, -12.694], [-5.782, 7.534, -12.605], [0.241, 8.419, -12.508], [1.732, 12.049, -12.416], [-0.224, 3.3, -12.471], [-1.655, 11.836, -12.394], [-0.012, 5.764, -12.218], [3.558, 4.02, -11.676], [-3.608, 7.524, -11.693], [3.926, 7.587, -11.266], [-0.039, 0.031, -11.281], [3.71, 11.681, -11.254], [-3.801, 9.63, -10.474], [0.0, 13.308, -10.412], [-0.048, 2.126, -10.348], [3.849, 5.671, -10.004], [0.053, 8.811, -10.13], [3.82, 9.637, -10.123], [-3.842, 5.892, -9.987], [0.015, 6.398, -9.95], [1.946, 1.984, -9.017], [-1.918, 9.562, -8.996], [-1.825, 13.365, -8.872], [1.824, 13.481, -8.866], [-1.895, 1.975, -8.864], [1.888, 9.544, -8.819], [1.914, 5.808, -8.716], [-1.899, 5.831, -8.725], [-5.834, 7.755, -7.561], [5.819, 7.672, -7.55], [-1.866, 11.456, -7.532], [1.93, 3.812, -7.502], [1.884, 11.535, -7.521], [-1.903, 3.858, -7.454], [-1.975, 7.761, -7.435], [1.964, 7.707, -7.367], [-0.004, 0.015, -6.132], [0.022, 3.833, -6.113], [3.826, 11.536, -6.14], [-3.915, 7.709, -6.132], [-3.816, 11.522, -6.156], [3.918, 7.696, -6.109], [-0.018, 7.71, -6.098], [0.004, 11.523, -6.118], [0.0, 1.923, -4.76], [0.0, 5.77, -4.76], [-3.846, 5.77, -4.76], [-3.846, 9.616, -4.76], [3.846, 5.77, -4.76], [3.846, 9.616, -4.76], [0.0, 9.616, -4.76], [0.0, 13.462, -4.76], [-5.77, 5.77, -3.4], [1.923, 1.923, -3.4], [-1.923, 1.923, -3.4], [-1.923, 5.77, -3.4], [-1.923, 9.616, -3.4], [5.77, 5.77, -3.4], [1.923, 5.77, -3.4], [1.923, 9.616, -3.4], [-5.77, 7.693, -2.04], [1.923, 3.846, -2.04], [-1.923, 3.846, -2.04], [-1.923, 7.693, -2.04], [-1.923, 11.539, -2.04], [5.77, 7.693, -2.04], [1.923, 7.693, -2.04], [1.923, 11.539, -2.04], [3.846, 11.539, -0.68], [-3.846, 7.693, -0.68], [0.0, 0.0, -0.68], [0.0, 3.846, -0.68], [0.0, 7.693, -0.68], [0.0, 11.539, -0.68], [3.846, 3.846, -0.68], [3.846, 7.693, -0.68], [-3.846, 5.77, 0.68], [-3.846, 9.616, 0.68], [0.0, 1.923, 0.68], [0.0, 5.77, 0.68], [0.0, 9.616, 0.68], [0.0, 13.462, 0.68], [3.846, 5.77, 0.68], [3.846, 9.616, 0.68], [-1.923, 1.923, 2.04], [-1.923, 5.77, 2.04], [1.923, 13.462, 2.04], [-5.77, 9.616, 2.04], [1.923, 5.77, 2.04], [1.923, 9.616, 2.04], [-1.923, 9.616, 2.04], [5.77, 5.77, 2.04], [-1.923, 3.846, 3.4], [-1.923, 7.693, 3.4], [-5.77, 7.693, 3.4], [1.923, 3.846, 3.4], [1.923, 7.693, 3.4], [1.923, 11.539, 3.4], [-1.923, 11.539, 3.4], [5.77, 7.693, 3.4], [0.0, 0.0, 4.76], [0.0, 3.846, 4.76], [-3.846, 3.846, 4.76], [-3.846, 7.693, 4.76], [3.846, 3.846, 4.76], [3.846, 7.693, 4.76], [0.0, 7.693, 4.76], [0.0, 11.539, 4.76], [0.005, 1.917, 6.129], [0.013, 5.776, 6.135], [-3.847, 5.773, 6.124], [-3.833, 9.611, 6.102], [3.832, 5.783, 6.122], [3.841, 9.605, 6.116], [-0.0, 9.605, 6.129], [-0.025, 13.469, 6.126], [1.958, 1.948, 7.465], [1.907, 13.464, 7.469], [5.757, 9.563, 7.477], [-1.917, 5.754, 7.486], [-1.935, 9.611, 7.484], [1.928, 9.571, 7.49], [5.734, 5.794, 7.497], [1.936, 5.807, 7.52], [1.886, 11.51, 8.788], [-1.899, 3.792, 8.799], [-5.796, 7.716, 8.809], [-1.971, 11.554, 8.821], [1.988, 3.867, 8.837], [-1.893, 7.684, 8.85], [5.708, 7.685, 8.93], [1.958, 7.705, 8.966], [3.829, 11.403, 10.095], [0.047, 3.795, 10.122], [-0.05, 11.537, 10.125], [-3.86, 7.646, 10.149], [-0.006, 0.068, 10.191], [3.873, 3.929, 10.278], [-0.007, 7.726, 10.28], [3.85, 7.677, 10.46], [-3.871, 5.613, 11.383], [0.122, 13.481, 11.417], [-3.936, 9.595, 11.46], [-0.012, 5.696, 11.457], [-0.128, 9.706, 11.595], [-0.022, 1.956, 11.609], [3.784, 9.697, 11.75], [3.727, 5.744, 11.909], [-1.9, 5.254, 12.721], [-1.908, 2.824, 12.856], [1.926, 12.858, 12.868], [1.741, 10.407, 12.878], [-2.125, 9.791, 12.897], [-5.74, 9.506, 12.932], [1.699, 5.424, 13.003], [-3.618, 7.33, 13.301], [-1.132, 13.701, 13.314], [4.768, 5.862, 13.351], [3.678, 10.043, 14.781], [-2.764, 11.868, 14.851], [1.897, 3.601, 15.015], [4.287, 7.04, 15.172], [-1.696, 6.014, 15.229], [0.147, 12.469, 15.224], [-5.272, 8.373, 15.263], [-2.239, 8.955, 15.314], [7.207, 7.707, 15.331], [-4.669, 5.355, 15.327], [1.282, 6.509, 15.373], [-0.439, 7.737, 15.378], [0.82, 9.503, 15.43], [-1.159, 3.0, 15.433], [2.56, 8.293, 15.478], [-3.467, 7.185, 15.526], [5.379, 8.856, 15.529], [0.633, 1.844, 15.541], [0.081, 4.742, 15.551], [-2.932, 4.154, 15.561], [-4.006, 10.192, 15.574], [-1.039, 10.742, 15.593], [3.148, 5.27, 15.602], [-6.412, 6.591, 15.659], [1.953, 11.255, 15.662], [-1.714, 13.556, 15.748], [-1.688, 5.949, 17.553], [7.184, 7.73, 17.568], [0.138, 12.466, 17.594], [4.243, 7.111, 17.578], [0.698, 9.497, 17.588], [1.866, 3.579, 17.597], [1.313, 6.53, 17.581], [-2.25, 8.92, 17.597], [-5.21, 8.339, 17.601], [-4.63, 5.391, 17.612], [3.658, 10.091, 17.639], [-1.099, 2.986, 17.617], [-2.836, 11.856, 17.688], [-0.487, 7.709, 17.81], [-4.035, 10.126, 17.831], [2.503, 8.327, 17.82], [3.091, 5.309, 17.827], [5.389, 8.899, 17.833], [-2.887, 4.172, 17.84], [-1.077, 10.713, 17.859], [0.103, 4.764, 17.841], [0.698, 1.82, 17.852], [1.916, 11.27, 17.878], [-6.405, 6.569, 17.876], [-1.676, 13.611, 17.891], [-3.441, 7.158, 17.893], [-2.252, 8.914, 19.618], [-2.845, 11.863, 19.674], [1.876, 3.585, 19.626], [1.29, 6.544, 19.599], [0.703, 9.496, 19.608], [0.113, 12.463, 19.638], [7.203, 7.732, 19.607], [4.246, 7.135, 19.617], [3.653, 10.09, 19.649], [-4.625, 5.369, 19.637], [-5.217, 8.334, 19.622], [-1.088, 2.994, 19.614], [-1.669, 5.955, 19.602], [-4.033, 10.094, 20.87], [3.059, 5.366, 20.824], [0.102, 4.773, 20.857], [-0.475, 7.722, 20.88], [-1.065, 10.676, 20.886], [-1.66, 13.649, 20.871], [5.429, 8.91, 20.876], [2.466, 8.308, 20.868], [1.878, 11.273, 20.882], [-6.399, 6.548, 20.881], [0.694, 1.817, 20.858], [-2.852, 4.177, 20.871], [-3.436, 7.136, 20.885], [-2.245, 8.894, 22.623], [-2.863, 11.886, 22.635], [1.886, 3.639, 22.655], [1.295, 6.497, 22.674], [0.697, 9.501, 22.668], [0.127, 12.445, 22.627], [7.209, 7.74, 22.61], [4.242, 7.12, 22.622], [3.64, 10.081, 22.622], [-4.639, 5.347, 22.636], [-5.208, 8.327, 22.602], [-1.083, 2.993, 22.612], [-1.658, 5.955, 22.622], [-4.026, 10.095, 22.889], [3.078, 5.367, 22.817], [0.09, 4.763, 22.907], [-0.476, 7.711, 22.933], [-1.089, 10.682, 22.925], [-1.646, 13.647, 22.889], [5.423, 8.904, 22.929], [2.468, 8.301, 22.894], [1.886, 11.259, 22.93], [-6.407, 6.559, 22.921], [0.714, 1.82, 22.866], [-2.859, 4.168, 22.893], [-3.438, 7.136, 22.928]]}, "structure_relaxed_in_r2scan": {"lattice_angstrom": [[7.693, 7.693, 0.0], [-7.693, 7.693, 0.0], [-2.347, -4.598, 40.23]], "species": ["N", "N", "N", "N", "N", "N", "N", "N", "N", "N", "N", "N", "N", "Nb", "Nb", "Nb", "Nb", "Nb", "Nb", "Nb", "Nb", "Nb", "Nb", "Nb", "Nb", "Nb", "Cr", "Cr", "Cr", "Cr", "Si", "Cr", "Si", "Si", "Si", "Si", "Si", "Si", "Si", "Si", "Si", "Si", "Si", "Si", "Si", "Si", "Si", "Si", "Si", "Si", "Si", "Si", "Si", "Si", "Si", "Si", "Si", "Si", "Si", "Si", "Si", "Si", "Si", "Si", "Si", "Si", "Si", "Si", "Si", "Si", "Si", "Si", "Si", "Si", "Si", "Si", "Si", "Si", "Si", "Si", "Si", "Si", "Si", "Si", "Si", "Si", "Si", "Si", "Si", "Si", "Si", "Si", "Si", "Si", "Si", "Si", "Si", "Si", "Si", "Si", "Si", "Si", "Si", "Si", "Si", "Si", "Si", "Si", "Si", "Si", "Si", "Si", "Si", "Si", "Si", "Si", "Si", "Si", "Si", "Si", "Si", "Si", "Si", "Si", "Si", "Si", "Si", "Si", "Si", "Si", "Si", "Si", "Si", "Si", "Si", "Si", "Si", "Si", "Si", "Si", "Si", "Si", "Si", "Si", "Si", "Si", "Si", "Si", "Si", "Si", "Si", "Si", "Si", "Si", "Si", "Si", "Si", "Si", "Si", "Si", "Si", "Si", "Si", "Si", "Si", "Si", "Si", "Si", "Si", "Si", "Si", "Si", "Si", "Si", "Si", "Si", "Si", "Si", "Si", "Si", "Si", "Si", "Si", "Si", "Si", "Si", "Si", "Si", "Si", "Si", "Nb", "Si", "N", "Nb", "Nb", "Nb", "Nb", "Nb", "Nb", "Nb", "Nb", "Nb", "Nb", "Nb", "N", "Nb", "Nb", "N", "N", "N", "N", "N", "N", "N", "N", "N", "N", "N", "N", "N", "N", "N", "N", "N", "N", "N", "N", "N", "N", "N", "N", "N", "Nb", "Nb", "Nb", "Nb", "Nb", "Nb", "Nb", "Nb", "Nb", "Nb", "Nb", "Nb", "Nb", "Cr", "Cr", "Cr", "Cr", "Cr", "Cr", "Cr", "Cr", "Cr", "Cr", "Cr", "Cr", "Cr", "Cr", "Cr", "Cr", "Cr", "Cr", "Cr", "Cr", "Cr", "Cr", "Cr", "Cr", "Cr", "Cr", "Nb", "Nb", "Nb", "Nb", "Nb", "Nb", "Nb", "Nb", "Nb", "Nb", "Nb", "Nb", "Nb", "N", "N", "N", "N", "N", "N", "N", "N", "N", "N", "N", "N", "N"], "cartesian_positions_angstrom": [[-5.401, 9.468, -15.366], [-2.495, 10.026, -15.482], [-1.308, 4.112, -15.442], [1.053, 7.689, -15.486], [-0.724, 1.22, -15.436], [4.093, 8.411, -15.385], [-4.819, 6.494, -15.354], [3.481, 11.15, -15.292], [0.499, 10.664, -15.376], [-1.925, 7.087, -15.345], [1.708, 4.731, -15.383], [4.623, 5.372, -15.362], [-0.09, 13.612, -15.276], [2.835, 6.548, -15.147], [5.807, 7.149, -15.136], [0.448, 2.98, -15.102], [-3.06, 5.276, -15.092], [-0.68, 8.855, -15.156], [-6.606, 7.683, -15.017], [1.655, 12.394, -14.917], [-1.321, 11.851, -15.106], [-0.081, 5.932, -15.1], [3.531, 3.573, -15.081], [-3.635, 8.297, -14.878], [2.262, 9.418, -15.044], [5.328, 10.07, -14.619], [0.154, 10.656, -13.394], [-1.791, 7.037, -13.343], [1.701, 4.574, -13.372], [4.522, 5.603, -13.347], [2.151, 2.137, -13.307], [-0.066, 13.742, -13.178], [-1.962, 9.348, -12.797], [-2.314, 4.637, -12.684], [2.201, 6.934, -12.728], [5.752, 7.807, -12.715], [-5.748, 7.56, -12.579], [0.236, 8.382, -12.506], [1.599, 12.071, -12.29], [-0.288, 3.296, -12.486], [-1.694, 11.768, -12.473], [-0.05, 5.767, -12.241], [3.479, 4.012, -11.698], [-3.58, 7.508, -11.667], [3.906, 7.594, -11.302], [-0.026, 0.012, -11.284], [3.666, 11.68, -11.266], [-3.837, 9.625, -10.455], [0.063, 13.28, -10.405], [-0.075, 2.117, -10.356], [3.848, 5.659, -10.027], [0.048, 8.771, -10.107], [3.788, 9.634, -10.125], [-3.814, 5.878, -9.962], [0.013, 6.353, -9.95], [1.923, 1.985, -9.008], [-1.929, 9.558, -8.991], [-1.818, 13.348, -8.892], [1.857, 13.508, -8.838], [-1.922, 1.962, -8.874], [1.872, 9.55, -8.806], [1.924, 5.808, -8.712], [-1.884, 5.806, -8.699], [-5.835, 7.768, -7.54], [5.814, 7.659, -7.564], [-1.868, 11.454, -7.531], [1.925, 3.815, -7.494], [1.886, 11.546, -7.513], [-1.912, 3.836, -7.443], [-1.974, 7.752, -7.435], [1.967, 7.706, -7.362], [-0.012, 0.016, -6.132], [0.016, 3.83, -6.108], [3.823, 11.532, -6.132], [-3.91, 7.713, -6.123], [-3.816, 11.522, -6.155], [3.92, 7.692, -6.106], [-0.019, 7.711, -6.1], [0.004, 11.524, -6.114], [0.0, 1.923, -4.76], [0.0, 5.77, -4.76], [-3.846, 5.77, -4.76], [-3.846, 9.616, -4.76], [3.846, 5.77, -4.76], [3.846, 9.616, -4.76], [0.0, 9.616, -4.76], [0.0, 13.462, -4.76], [-5.77, 5.77, -3.4], [1.923, 1.923, -3.4], [-1.923, 1.923, -3.4], [-1.923, 5.77, -3.4], [-1.923, 9.616, -3.4], [5.77, 5.77, -3.4], [1.923, 5.77, -3.4], [1.923, 9.616, -3.4], [-5.77, 7.693, -2.04], [1.923, 3.846, -2.04], [-1.923, 3.846, -2.04], [-1.923, 7.693, -2.04], [-1.923, 11.539, -2.04], [5.77, 7.693, -2.04], [1.923, 7.693, -2.04], [1.923, 11.539, -2.04], [3.846, 11.539, -0.68], [-3.846, 7.693, -0.68], [0.0, 0.0, -0.68], [0.0, 3.846, -0.68], [0.0, 7.693, -0.68], [0.0, 11.539, -0.68], [3.846, 3.846, -0.68], [3.846, 7.693, -0.68], [-3.846, 5.77, 0.68], [-3.846, 9.616, 0.68], [0.0, 1.923, 0.68], [0.0, 5.77, 0.68], [0.0, 9.616, 0.68], [0.0, 13.462, 0.68], [3.846, 5.77, 0.68], [3.846, 9.616, 0.68], [-1.923, 1.923, 2.04], [-1.923, 5.77, 2.04], [1.923, 13.462, 2.04], [-5.77, 9.616, 2.04], [1.923, 5.77, 2.04], [1.923, 9.616, 2.04], [-1.923, 9.616, 2.04], [5.77, 5.77, 2.04], [-1.923, 3.846, 3.4], [-1.923, 7.693, 3.4], [-5.77, 7.693, 3.4], [1.923, 3.846, 3.4], [1.923, 7.693, 3.4], [1.923, 11.539, 3.4], [-1.923, 11.539, 3.4], [5.77, 7.693, 3.4], [0.0, 0.0, 4.76], [0.0, 3.846, 4.76], [-3.846, 3.846, 4.76], [-3.846, 7.693, 4.76], [3.846, 3.846, 4.76], [3.846, 7.693, 4.76], [0.0, 7.693, 4.76], [0.0, 11.539, 4.76], [0.01, 1.911, 6.125], [0.01, 5.781, 6.124], [-3.847, 5.772, 6.134], [-3.835, 9.61, 6.108], [3.85, 5.779, 6.129], [3.833, 9.607, 6.118], [-0.005, 9.604, 6.126], [-0.017, 13.472, 6.124], [1.956, 1.94, 7.468], [1.901, 13.458, 7.478], [5.761, 9.561, 7.461], [-1.908, 5.783, 7.485], [-1.93, 9.618, 7.487], [1.914, 9.579, 7.489], [5.764, 5.782, 7.512], [1.934, 5.818, 7.494], [1.859, 11.51, 8.805], [-1.874, 3.805, 8.758], [-5.782, 7.706, 8.819], [-1.933, 11.536, 8.854], [1.981, 3.883, 8.799], [-1.878, 7.71, 8.871], [5.723, 7.688, 8.917], [1.935, 7.699, 8.937], [3.851, 11.406, 10.013], [0.059, 3.816, 10.097], [-0.039, 11.491, 10.233], [-3.843, 7.676, 10.164], [0.006, 0.055, 10.19], [3.86, 3.93, 10.233], [0.006, 7.734, 10.311], [3.824, 7.689, 10.393], [-3.849, 5.608, 11.318], [0.041, 13.481, 11.462], [-3.896, 9.652, 11.482], [-0.06, 5.696, 11.471], [-0.007, 9.646, 11.764], [0.029, 1.972, 11.562], [3.83, 9.718, 11.654], [3.626, 5.747, 11.813], [-1.947, 5.204, 12.727], [-1.888, 2.702, 12.759], [1.953, 12.974, 12.768], [1.954, 10.564, 12.862], [-2.093, 9.757, 12.933], [-5.738, 9.616, 12.912], [1.656, 5.464, 12.989], [-3.735, 7.331, 13.265], [-1.308, 13.802, 13.304], [4.648, 5.827, 13.261], [3.439, 10.16, 15.198], [-2.94, 11.962, 14.856], [1.725, 3.689, 15.022], [4.09, 7.158, 14.927], [-1.896, 6.082, 15.148], [-0.053, 12.589, 15.264], [-5.445, 8.468, 15.223], [-2.399, 9.046, 15.328], [6.993, 7.801, 15.279], [-4.85, 5.491, 15.222], [1.127, 6.626, 15.343], [-0.609, 7.841, 15.427], [0.511, 9.698, 14.901], [-1.282, 3.143, 15.259], [2.286, 8.396, 15.425], [-3.642, 7.283, 15.499], [5.182, 8.927, 15.534], [0.444, 1.938, 15.46], [-0.086, 4.868, 15.514], [-3.084, 4.301, 15.523], [-4.173, 10.302, 15.504], [-1.229, 10.84, 15.608], [2.99, 5.421, 15.558], [-6.582, 6.7, 15.604], [1.675, 11.363, 15.603], [-1.958, 13.715, 15.671], [-1.856, 6.075, 17.534], [7.018, 7.838, 17.529], [-0.079, 12.597, 17.555], [4.037, 7.243, 17.553], [0.508, 9.603, 17.536], [1.686, 3.703, 17.534], [1.109, 6.642, 17.577], [-2.456, 9.026, 17.608], [-5.394, 8.445, 17.554], [-4.824, 5.469, 17.554], [3.474, 10.212, 17.496], [-1.287, 3.092, 17.534], [-3.019, 11.965, 17.635], [-0.664, 7.846, 17.773], [-4.23, 10.238, 17.792], [2.281, 8.438, 17.766], [2.914, 5.448, 17.785], [5.223, 8.993, 17.783], [-3.045, 4.304, 17.792], [-1.245, 10.805, 17.828], [-0.086, 4.865, 17.785], [0.507, 1.937, 17.774], [1.678, 11.368, 17.812], [-6.579, 6.674, 17.826], [-1.898, 13.743, 17.831], [-3.635, 7.243, 17.832], [-2.443, 9.012, 19.593], [-3.041, 11.968, 19.622], [1.681, 3.696, 19.566], [1.106, 6.645, 19.567], [0.517, 9.599, 19.582], [-0.078, 12.572, 19.59], [7.012, 7.838, 19.562], [4.047, 7.254, 19.58], [3.46, 10.196, 19.553], [-4.817, 5.471, 19.572], [-5.406, 8.438, 19.57], [-1.282, 3.098, 19.55], [-1.85, 6.063, 19.566], [-4.221, 10.2, 20.795], [2.868, 5.467, 20.767], [-0.086, 4.884, 20.806], [-0.664, 7.831, 20.814], [-1.255, 10.787, 20.825], [-1.852, 13.757, 20.812], [5.231, 9.014, 20.802], [2.282, 8.424, 20.799], [1.685, 11.371, 20.814], [-6.595, 6.652, 20.815], [0.509, 1.926, 20.778], [-3.042, 4.275, 20.793], [-3.628, 7.242, 20.808], [-2.427, 9.011, 22.57], [-3.054, 11.986, 22.569], [1.713, 3.734, 22.579], [1.1, 6.623, 22.612], [0.501, 9.606, 22.603], [-0.072, 12.557, 22.573], [7.02, 7.835, 22.554], [4.051, 7.224, 22.559], [3.447, 10.196, 22.556], [-4.833, 5.447, 22.554], [-5.414, 8.431, 22.537], [-1.275, 3.092, 22.531], [-1.856, 6.074, 22.561], [-4.218, 10.19, 22.801], [2.883, 5.48, 22.762], [-0.1, 4.864, 22.879], [-0.667, 7.827, 22.872], [-1.275, 10.796, 22.861], [-1.844, 13.75, 22.831], [5.232, 9.015, 22.844], [2.278, 8.413, 22.822], [1.688, 11.369, 22.871], [-6.596, 6.657, 22.86], [0.518, 1.927, 22.784], [-3.045, 4.282, 22.811], [-3.638, 7.242, 22.831]]}}, {"contact_face": "(001)", "contact_strains_percent": [1.1, 1.1], "area_angstrom2": 74.0, "formula": "Cr29N32Nb33Si81", "electron_barrier_eV": 0.58, "hole_barrier_eV": 0.53, "interface_energy_J_per_m2": 0.93, "rough_electron_barriers_at_the_semiconductors_upper_and_lower_faces_from_the_field_in_its_middle_eV": [0.49, 0.68], "depth_of_the_deepest_atom_whose_bonding_differs_from_the_bulks_angstrom": 5.5, "k_mesh": [4, 4, 1], "largest_force_eV_per_angstrom": 0.092, "relaxation_settled": true, "thickest_mixed_layer_angstrom": 1.7, "contact_atoms": 94, "contact_atoms_over_3.6_angstrom_from_the_semiconductors": 59, "structure_from_the_learned_potential": {"lattice_angstrom": [[3.846, 7.693, 0.0], [-7.693, 3.846, 0.0], [1.984, -2.288, 35.295]], "species": ["N", "N", "N", "N", "N", "N", "N", "N", "Nb", "Nb", "Nb", "Nb", "Nb", "Nb", "Nb", "Nb", "Cr", "Cr", "Cr", "Cr", "Cr", "Cr", "Cr", "Si", "Si", "Si", "Si", "Si", "Si", "Si", "Si", "Si", "Si", "Si", "Si", "Si", "Cr", "Si", "Si", "Si", "Si", "Si", "Si", "Si", "Si", "Si", "Si", "Si", "Si", "Si", "Si", "Si", "Si", "Si", "Si", "Si", "Si", "Si", "Si", "Si", "Si", "Si", "Si", "Si", "Si", "Si", "Si", "Si", "Si", "Si", "Si", "Si", "Si", "Si", "Si", "Si", "Si", "Si", "Si", "Si", "Si", "Si", "Si", "Si", "Si", "Si", "Si", "Si", "Si", "Si", "Si", "Si", "Si", "Si", "Si", "Si", "Si", "Si", "Si", "Si", "Si", "Si", "Si", "Si", "Si", "Nb", "Cr", "Cr", "Cr", "Cr", "Cr", "Nb", "Nb", "Nb", "Nb", "Nb", "Nb", "Nb", "Nb", "N", "N", "N", "N", "N", "N", "N", "N", "N", "N", "N", "N", "N", "N", "N", "N", "Nb", "Nb", "Nb", "Nb", "Nb", "Nb", "Nb", "Nb", "Cr", "Cr", "Cr", "Cr", "Cr", "Cr", "Cr", "Cr", "Cr", "Cr", "Cr", "Cr", "Cr", "Cr", "Cr", "Cr", "Nb", "Nb", "Nb", "Nb", "Nb", "Nb", "Nb", "Nb", "N", "N", "N", "N", "N", "N", "N", "N"], "cartesian_positions_angstrom": [[0.859, 4.666, -12.933], [-2.991, 6.605, -12.942], [-0.11, 7.55, -12.94], [-3.945, 9.486, -12.922], [-2.028, 3.702, -12.918], [-1.058, 10.451, -12.946], [2.777, 8.513, -12.938], [-5.864, 5.651, -12.909], [-2.026, 8.526, -12.679], [-1.05, 5.604, -12.619], [-4.933, 7.584, -12.618], [1.813, 6.569, -12.617], [0.857, 9.472, -12.672], [-3.942, 4.685, -12.64], [-0.097, 2.765, -12.61], [-2.983, 11.417, -12.655], [-2.98, 6.643, -10.969], [-0.118, 7.464, -10.961], [-3.923, 9.518, -10.92], [-2.043, 3.691, -10.897], [-1.102, 10.452, -10.956], [-5.853, 5.642, -10.872], [2.778, 8.547, -10.953], [1.822, 6.587, -9.741], [-1.024, 5.627, -9.822], [-0.009, 2.792, -9.908], [-4.958, 7.716, -9.852], [-1.985, 8.486, -9.769], [0.664, 9.338, -9.977], [-3.892, 4.797, -9.842], [-2.993, 11.359, -9.805], [2.318, 9.452, -8.442], [-5.92, 3.166, -7.484], [-1.611, 4.188, -7.959], [-5.665, 7.655, -7.498], [-1.907, 8.462, -7.399], [0.28, 10.898, -8.279], [-0.018, 7.717, -6.124], [-3.871, 3.827, -6.156], [-3.759, 7.729, -6.124], [-7.671, 3.756, -6.08], [0.025, 3.894, -6.192], [-5.761, 5.478, -8.47], [1.938, 7.389, -7.394], [0.0, 9.616, -4.76], [-3.846, 5.77, -4.76], [-3.846, 9.616, -4.76], [0.0, 1.923, -4.76], [0.0, 5.77, -4.76], [1.923, 5.77, -3.4], [-1.923, 1.923, -3.4], [-1.923, 5.77, -3.4], [-1.923, 9.616, -3.4], [-5.77, 5.77, -3.4], [1.923, 7.693, -2.04], [-1.923, 3.846, -2.04], [-1.923, 7.693, -2.04], [-5.77, 3.846, -2.04], [-5.77, 7.693, -2.04], [-3.846, 7.693, -0.68], [-7.693, 3.846, -0.68], [0.0, 3.846, -0.68], [0.0, 7.693, -0.68], [-3.846, 3.846, -0.68], [-3.846, 9.616, 0.68], [0.0, 1.923, 0.68], [0.0, 5.77, 0.68], [0.0, 9.616, 0.68], [-3.846, 5.77, 0.68], [-1.923, 5.77, 2.04], [-1.923, 9.616, 2.04], [-5.77, 5.77, 2.04], [1.923, 5.77, 2.04], [-1.923, 1.923, 2.04], [-1.923, 7.693, 3.4], [-5.77, 3.846, 3.4], [-5.77, 7.693, 3.4], [1.923, 7.693, 3.4], [-1.923, 3.846, 3.4], [0.0, 3.846, 4.76], [0.0, 7.693, 4.76], [-3.846, 3.846, 4.76], [-3.846, 7.693, 4.76], [-3.846, 11.539, 4.76], [-0.055, 5.779, 6.219], [-0.032, 9.568, 6.088], [-3.814, 5.81, 6.15], [-3.876, 9.577, 6.079], [0.07, 1.967, 6.099], [-1.894, 1.94, 7.318], [1.937, 5.722, 7.468], [-1.993, 9.394, 7.45], [-5.726, 5.877, 7.504], [-1.965, 5.897, 7.679], [-5.596, 3.794, 8.506], [2.271, 7.738, 8.617], [-1.897, 3.767, 8.721], [-2.038, 7.767, 9.277], [1.918, 5.037, 9.772], [-5.146, 6.389, 9.854], [-3.9, 3.177, 9.955], [-2.992, 10.074, 9.999], [0.016, 1.455, 10.072], [0.622, 7.983, 10.168], [-0.294, 4.281, 10.326], [-2.811, 5.406, 10.716], [-3.842, 8.133, 10.964], [-5.807, 4.268, 10.993], [2.764, 7.155, 11.015], [-1.901, 2.399, 11.055], [-1.075, 9.129, 11.119], [-4.884, 6.24, 12.681], [1.836, 5.253, 12.696], [-3.877, 3.366, 12.732], [-0.035, 1.421, 12.759], [-1.931, 7.197, 12.768], [0.895, 8.119, 12.761], [-2.954, 10.074, 12.777], [-0.988, 4.314, 12.78], [-2.932, 5.288, 12.943], [-3.913, 8.151, 12.978], [-1.972, 2.374, 13.046], [2.818, 7.172, 13.028], [-5.808, 4.303, 13.024], [-1.001, 9.143, 13.085], [0.927, 3.333, 13.069], [-0.04, 6.221, 13.093], [-0.044, 1.413, 15.053], [-2.94, 10.077, 15.044], [-3.882, 3.362, 15.032], [0.917, 8.156, 15.06], [1.884, 5.264, 15.024], [-4.843, 6.224, 15.03], [-1.972, 7.196, 15.051], [-1.014, 4.307, 15.069], [-5.807, 4.308, 15.341], [-1.004, 9.127, 15.343], [-1.968, 2.384, 15.343], [2.832, 7.189, 15.341], [-3.895, 8.147, 15.33], [-2.93, 5.277, 15.341], [-0.04, 6.228, 15.332], [0.924, 3.34, 15.32], [-0.043, 1.423, 17.075], [-2.929, 10.079, 17.072], [-3.892, 3.35, 17.072], [0.917, 8.156, 17.08], [1.88, 5.27, 17.066], [-4.853, 6.233, 17.071], [-1.969, 7.198, 17.074], [-1.005, 4.308, 17.08], [-5.814, 4.307, 18.333], [-1.006, 9.116, 18.331], [-1.965, 2.385, 18.332], [2.843, 7.189, 18.33], [-3.89, 8.154, 18.329], [-2.927, 5.27, 18.33], [-0.043, 6.229, 18.326], [0.918, 3.344, 18.326], [-0.04, 1.418, 20.06], [-2.929, 10.073, 20.074], [-3.886, 3.354, 20.059], [0.92, 8.159, 20.062], [1.882, 5.257, 20.058], [-4.852, 6.228, 20.085], [-1.967, 7.196, 20.059], [-1.004, 4.306, 20.07], [-5.81, 4.303, 20.369], [-1.001, 9.121, 20.362], [-1.964, 2.385, 20.365], [2.839, 7.186, 20.358], [-3.887, 8.149, 20.356], [-2.924, 5.272, 20.359], [-0.041, 6.231, 20.351], [0.916, 3.338, 20.354]]}, "structure_relaxed_in_r2scan": {"lattice_angstrom": [[3.846, 7.693, 0.0], [-7.693, 3.846, 0.0], [2.117, -2.351, 35.408]], "species": ["N", "N", "N", "N", "N", "N", "N", "N", "Nb", "Nb", "Nb", "Nb", "Nb", "Nb", "Nb", "Nb", "Cr", "Cr", "Cr", "Cr", "Cr", "Cr", "Cr", "Si", "Si", "Si", "Si", "Si", "Si", "Si", "Si", "Si", "Si", "Si", "Si", "Si", "Cr", "Si", "Si", "Si", "Si", "Si", "Si", "Si", "Si", "Si", "Si", "Si", "Si", "Si", "Si", "Si", "Si", "Si", "Si", "Si", "Si", "Si", "Si", "Si", "Si", "Si", "Si", "Si", "Si", "Si", "Si", "Si", "Si", "Si", "Si", "Si", "Si", "Si", "Si", "Si", "Si", "Si", "Si", "Si", "Si", "Si", "Si", "Si", "Si", "Si", "Si", "Si", "Si", "Si", "Si", "Si", "Si", "Si", "Si", "Si", "Si", "Si", "Si", "Si", "Si", "Si", "Si", "Si", "Si", "Nb", "Cr", "Cr", "Cr", "Cr", "Cr", "Nb", "Nb", "Nb", "Nb", "Nb", "Nb", "Nb", "Nb", "N", "N", "N", "N", "N", "N", "N", "N", "N", "N", "N", "N", "N", "N", "N", "N", "Nb", "Nb", "Nb", "Nb", "Nb", "Nb", "Nb", "Nb", "Cr", "Cr", "Cr", "Cr", "Cr", "Cr", "Cr", "Cr", "Cr", "Cr", "Cr", "Cr", "Cr", "Cr", "Cr", "Cr", "Nb", "Nb", "Nb", "Nb", "Nb", "Nb", "Nb", "Nb", "N", "N", "N", "N", "N", "N", "N", "N"], "cartesian_positions_angstrom": [[0.713, 4.73, -13.079], [-3.136, 6.647, -13.088], [-0.253, 7.618, -13.056], [-4.093, 9.546, -13.013], [-2.185, 3.757, -13.062], [-1.214, 10.507, -13.036], [2.622, 8.561, -13.045], [-6.022, 5.694, -13.032], [-2.174, 8.569, -12.773], [-1.202, 5.667, -12.73], [-5.07, 7.632, -12.714], [1.661, 6.629, -12.698], [0.706, 9.531, -12.758], [-4.094, 4.747, -12.766], [-0.259, 2.819, -12.762], [-3.145, 11.472, -12.748], [-3.121, 6.746, -11.082], [-0.249, 7.513, -11.034], [-4.086, 9.545, -10.981], [-2.171, 3.765, -11.036], [-1.293, 10.491, -11.013], [-6.016, 5.71, -10.97], [2.613, 8.65, -11.0], [1.702, 6.694, -9.804], [-1.242, 5.713, -9.875], [-0.125, 2.986, -10.114], [-5.108, 7.724, -9.862], [-2.099, 8.468, -9.783], [0.474, 9.409, -10.031], [-3.927, 4.91, -10.034], [-3.208, 11.487, -9.994], [2.228, 9.721, -8.587], [-5.82, 3.14, -7.185], [-1.726, 4.362, -7.843], [-5.666, 7.335, -7.517], [-1.95, 8.432, -7.422], [0.118, 11.078, -8.398], [-0.032, 7.726, -6.162], [-3.762, 3.832, -6.078], [-3.812, 7.711, -6.132], [-7.77, 3.811, -6.078], [0.027, 3.884, -6.224], [-5.622, 5.133, -8.516], [1.893, 7.626, -7.516], [0.0, 9.616, -4.76], [-3.846, 5.77, -4.76], [-3.846, 9.616, -4.76], [0.0, 1.923, -4.76], [0.0, 5.77, -4.76], [1.923, 5.77, -3.4], [-1.923, 1.923, -3.4], [-1.923, 5.77, -3.4], [-1.923, 9.616, -3.4], [-5.77, 5.77, -3.4], [1.923, 7.693, -2.04], [-1.923, 3.846, -2.04], [-1.923, 7.693, -2.04], [-5.77, 3.846, -2.04], [-5.77, 7.693, -2.04], [-3.846, 7.693, -0.68], [-7.693, 3.846, -0.68], [0.0, 3.846, -0.68], [0.0, 7.693, -0.68], [-3.846, 3.846, -0.68], [-3.846, 9.616, 0.68], [0.0, 1.923, 0.68], [0.0, 5.77, 0.68], [0.0, 9.616, 0.68], [-3.846, 5.77, 0.68], [-1.923, 5.77, 2.04], [-1.923, 9.616, 2.04], [-5.77, 5.77, 2.04], [1.923, 5.77, 2.04], [-1.923, 1.923, 2.04], [-1.923, 7.693, 3.4], [-5.77, 3.846, 3.4], [-5.77, 7.693, 3.4], [1.923, 7.693, 3.4], [-1.923, 3.846, 3.4], [0.0, 3.846, 4.76], [0.0, 7.693, 4.76], [-3.846, 3.846, 4.76], [-3.846, 7.693, 4.76], [-3.846, 11.539, 4.76], [-0.048, 5.778, 6.216], [-0.06, 9.586, 6.099], [-3.816, 5.81, 6.138], [-3.863, 9.57, 6.094], [0.062, 1.962, 6.098], [-1.914, 1.909, 7.323], [1.94, 5.69, 7.47], [-1.995, 9.392, 7.48], [-5.706, 5.883, 7.521], [-1.994, 5.888, 7.682], [-5.63, 3.796, 8.546], [2.34, 7.704, 8.583], [-1.935, 3.756, 8.724], [-2.082, 7.81, 9.322], [1.929, 4.992, 9.772], [-5.136, 6.362, 9.873], [-3.917, 3.173, 9.967], [-3.031, 10.032, 10.035], [-0.025, 1.404, 10.065], [0.692, 8.008, 10.184], [-0.286, 4.247, 10.332], [-2.809, 5.368, 10.69], [-3.884, 8.11, 10.997], [-5.853, 4.266, 10.974], [2.726, 7.13, 11.023], [-1.877, 2.413, 11.061], [-1.029, 9.095, 11.103], [-4.898, 6.235, 12.706], [1.807, 5.259, 12.719], [-3.93, 3.343, 12.75], [-0.044, 1.424, 12.798], [-1.943, 7.188, 12.768], [0.884, 8.133, 12.795], [-2.959, 10.064, 12.801], [-1.012, 4.314, 12.74], [-2.964, 5.278, 12.958], [-3.92, 8.15, 13.025], [-1.994, 2.383, 13.062], [2.815, 7.169, 13.053], [-5.818, 4.303, 13.018], [-1.024, 9.125, 13.103], [0.908, 3.328, 13.104], [-0.062, 6.228, 13.12], [-0.062, 1.411, 15.054], [-2.949, 10.072, 15.053], [-3.904, 3.346, 15.031], [0.904, 8.15, 15.065], [1.862, 5.262, 15.017], [-4.864, 6.221, 15.014], [-1.992, 7.187, 15.041], [-1.027, 4.301, 15.076], [-5.819, 4.306, 15.351], [-1.018, 9.115, 15.364], [-1.989, 2.382, 15.356], [2.811, 7.176, 15.357], [-3.921, 8.139, 15.342], [-2.949, 5.263, 15.341], [-0.055, 6.223, 15.354], [0.911, 3.342, 15.344], [-0.059, 1.412, 17.067], [-2.948, 10.069, 17.066], [-3.909, 3.347, 17.06], [0.901, 8.15, 17.075], [1.869, 5.262, 17.063], [-4.864, 6.224, 17.052], [-1.994, 7.186, 17.067], [-1.023, 4.303, 17.078], [-5.832, 4.302, 18.342], [-1.023, 9.108, 18.353], [-1.983, 2.38, 18.351], [2.821, 7.186, 18.349], [-3.907, 8.149, 18.349], [-2.944, 5.267, 18.347], [-0.059, 6.226, 18.35], [0.904, 3.342, 18.345], [-0.066, 1.42, 20.056], [-2.954, 10.064, 20.066], [-3.897, 3.345, 20.06], [0.904, 8.155, 20.059], [1.874, 5.259, 20.061], [-4.859, 6.232, 20.064], [-1.995, 7.189, 20.066], [-1.029, 4.299, 20.064], [-5.828, 4.302, 20.362], [-1.021, 9.113, 20.376], [-1.986, 2.377, 20.375], [2.822, 7.188, 20.371], [-3.905, 8.147, 20.392], [-2.945, 5.267, 20.385], [-0.06, 6.229, 20.369], [0.905, 3.339, 20.371]]}}], "notes_on_the_results": {"notes": ["in 1 of its 2 cells the two crystals have mixed, so the interface isn't abrupt: the barrier there is that of the mixed layer found, and not of the contact's own crystal and face, and the interface energy includes the heat of that reaction, as far as this thin cell and short search let it go", "the search could add or remove atoms at the chemical potentials given, as if from a reservoir, and the interface energy includes what that gained; had the two crystals been their only source, with pure elements left over, the same cells would give 1.75 J/m², or less if those elements reacted in turn"]}, "run_times": ["structure search with the learned potential PET-MAD, 3 runs (175 to 297 atoms): 1,013 to 2,044 s each on 16 vCPUs (AMD EPYC).", "r²SCAN relaxation in our DFT code (297 atoms): 663 s on 60 vCPUs (AMD EPYC).", "r²SCAN single point in our DFT code (297 atoms): 1,993 s on 60 vCPUs (AMD EPYC).", "r²SCAN relaxation in our DFT code (175 atoms): 247 s on 16 vCPUs (AMD EPYC).", "r²SCAN single point in our DFT code (175 atoms): 291 s on 16 vCPUs (Intel Xeon)."]}